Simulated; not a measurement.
{"formula": "MnFe6Co5", "space_group": "Cmmm", "property": "magnetic moments under pressure", "method": {"name": "r²SCAN, from cells of slightly less and more volume with the shape and atoms relaxed, at 0 K", "program": "dft", "known_error": "In our tests of r²SCAN on three strongly magnetic metals, the net moment's fall with pressure was within 12% of the measured one in two of them, but three times too small in YFe₂, and in 29 crystals whose d ln m/d ln V was 1 or more, another meta-GGA found no magnetic order in half, and typically differed by a factor of two in the rest."}, "notes": ["The remaining notes are on the crystal's structure and ground state.", "r²SCAN puts the magnetic metals Cr, Fe and Co too low in energy beside many of their compounds, so one that has been made can seem unstable, most of all where that element is among its competing phases.", "r²SCAN can give a metal moments that are too large, or that the real one lacks, and can choose the wrong order."], "structure": {"cell": {"a": 4.027, "b": 12.09, "c": 5.694}, "sites": [["Mn", "2a", 0, 0, 0], ["Fe", "4l", 0, 0.5, 0.2558], ["Fe", "8n", 0, 0.169, 0.2528], ["Co", "2d", 0, 0, 0.5], ["Co", "4i", 0, 0.3345, 0], ["Co", "4j", 0, 0.3331, 0.5]], "relaxed_in": "r²SCAN", "starting_structure": "a calculated one from the Alexandria database"}, "values": {"log_moment_slope_with_log_volume": 0.51, "hydrostatic_bulk_modulus_GPa": 182}, "ground_state": {"method": "r²SCAN", "program": "dft", "energy_above_hull_meV_per_atom": 62, "magnetic_order": "ferromagnetic"}, "notes_on_the_results": {"notes": ["With 2% less and more volume (steps of 0.02 in ln V), and the shape and atoms relaxed, in the same magnetic order, the pressure changes by +3.75 and −3.53 GPa, which is a bulk modulus of 182 GPa. Each 1% of volume changes a by 0.34%, b by 0.32% and c by 0.34%.", "The integral of the spin density's size, which is 2.73 μB per atom, changes by −1.11% when squeezed and by +0.94% when stretched, so d ln m/d ln V is 0.51. The net moment changes by −0.285 and +0.215 μB per formula unit."]}, "run_times": {"this_property": ["r²SCAN relaxation in a fixed cell, 8 runs (12 atoms, 576 k-points, spin-polarised): from 15 s (1 step) to 1.7 min (3 steps) on 16 vCPUs, summing to 6.0 min."]}}